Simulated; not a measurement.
{"formula": "La2S3", "space_group": "Pnma", "property": "relaxed structure and ground state", "method": {"name": "BLYP", "program": "dft", "in_general": "The crystal is relaxed with density functional theory in a plane-wave PAW code, using BLYP, a GGA functional, with spin. DFT starts from a learned potential's guess (PET-MAD or PET-OMat) where that lies near the starting structure, and from the starting structure too where the guess goes far. A few collinear magnetic orders are tried wherever a moment survives, and the relaxation keeps the starting symmetry unless such an order lowers it. All this is at 0 K, for perfectly ordered crystals, without zero-point energy, spin–orbit coupling, a Hubbard U or long-range dispersion forces."}, "structure": {"cell": {"a": 7.816, "b": 4.22, "c": 16.209}, "sites": [["La", "4c", 0.1474, 0.25, 0.2058], ["La", "4c", 0.2642, 0.25, 0.9568], ["S", "4c", 0.0159, 0.25, 0.3921], ["S", "4c", 0.1477, 0.25, 0.7809], ["S", "4c", 0.3724, 0.25, 0.5679]], "relaxed_in": "BLYP", "starting_structure": "a measured one from the Crystallography Open Database", "before_relaxation": {"space_group": "Pnma", "cell": {"a": 7.66, "b": 4.22, "c": 15.95}, "sites": [["La", "4c", 0.146, 0.25, 0.204], ["La", "4c", 0.265, 0.25, 0.955], ["S", "4c", 0.009, 0.25, 0.391], ["S", "4c", 0.144, 0.25, 0.779], ["S", "4c", 0.371, 0.25, 0.566]]}}, "values": {"volume_Å3_per_atom": 26.73, "density_g_per_cm3": 4.65, "formation_energy_eV_per_atom": -2.279, "band_gap_eV": 1.27, "least_direct_gap_eV": 1.27, "magnetic_order": "none"}, "measured": ["Measured at an unlisted temperature: a = 7.660 Å, b = 4.220 Å and c = 15.950 Å (Materials Research Bulletin 4, 227, 1969; COD 1527122). The relaxed volume is 3.7% larger. In the measured cell, the relaxed fractional coordinates put every atom within 0.06 Å of its measured place."], "notes_on_the_results": {"notes": ["Relaxed La₂S₃: space group Pnma, 20 atoms in the primitive cell, 26.73 Å³ per atom, 4.65 g/cm³", "Neighbours: La1 has 8 S at 2.92 to 3.29 Å. La2 has 7 S at 2.92 to 3.14 Å. S1 has 5 La at 2.92 to 3.29 Å. S2 has 5 La (2 at 2.92, 1 at 2.99 and 2 at 3.13 Å). S3 has 5 La (2 at 2.97, 2 at 3.08 and 1 at 3.09 Å).", "Formation energy: −2.279 eV per atom, from double hcp La (space group P6_3/mmc) and orthorhombic S₈ (space group Fddd).", "Magnetism: no moments survive from a start with parallel spins.", "Band gap (BLYP): 1.27 eV, direct, at Γ."]}, "run_times": {"this_calculation": ["BLYP single point, 2 runs (20 atoms): 18 s (80 k-points) and 45 s (16 k-points, spin-polarised) on 4 vCPUs (AMD EPYC).", "BLYP relaxation (20 atoms, 16 k-points, 7 steps): 27 s on 4 vCPUs (AMD EPYC).", "BLYP single point with band energies (20 atoms, 16 k-points, bands at 42 k-points): 10 s on 16 vCPUs (AMD EPYC).", "BLYP single point with band energies, 2 runs (20 atoms, 16 k-points): 10 s (bands at 8 k-points) and 37 s (bands at 7 k-points) on 4 vCPUs (AMD EPYC).", "Together these used 12 vCPU-minutes."]}}